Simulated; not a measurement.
{"formula": "CsTl2NbS4", "space_group": "I-42m", "property": "refractive index and optical absorption", "method": {"name": "r²SCAN+rVV10 by independent particles, moved to HSE06's gap, without excitons, local fields, phonons or spin–orbit coupling", "program": "dft", "known_error": "In our tests on 54 crystals with direct gaps over 1.2 eV, it missed the refractive index measured below the gap by 3% on average, while Abbe numbers were about a quarter too high, and absorption near the edge was often only half the measured."}, "notes": ["If p, d or f levels of Tl form a band edge, spin–orbit coupling mixes them, which can brighten a weak or forbidden transition, though not one that parity forbids, and can shrink the spread between polarisations.", "The onsets share the error of HSE06's gap. In our tests on 56 compounds of Tl, Pb or Bi, HSE06 without spin–orbit coupling missed the measured gap by 0.5 eV on average, and was usually too wide.", "Coordinates of k are in the reciprocal axes of the conventional cell.", "The remaining notes are on the crystal's structure and ground state.", "The gap in r²SCAN+rVV10 is typically 20 to 30% too narrow, by our tests.", "With spin–orbit coupling a gap in r²SCAN+rVV10 is usually too narrow, so it needn't be nearer the real one than the gap without."], "caution": "Some of these results are doubtful; see the notes after them.", "structure": {"cell": {"a": 7.675, "c": 8.291}, "sites": [["Cs", "2a", 0, 0, 0], ["Tl", "4c", 0, 0.5, 0], ["Nb", "2b", 0, 0, 0.5], ["S", "8i", 0.1759, 0.1759, 0.3485]], "relaxed_in": "r²SCAN+rVV10", "starting_structure": "a calculated one from the Open Quantum Materials Database"}, "values": {"refractive_index_at_long_wavelengths": 2.41, "electronic_permittivity": 5.8, "refractive_index_at_589_nm": 2.59, "refractive_index_at_589_nm_by_polarisation": {"across c": 2.68, "along c": 2.4}, "birefringence_at_long_wavelengths": 0.217, "birefringence_at_589_nm": 0.28, "abbe_number": 9.8, "onset_of_direct_absorption_at_1_per_μm_eV": 3.22, "onset_above_band_gap_eV": 0.05, "onset_of_direct_absorption_at_10_per_μm_eV": 3.45, "direct_absorption_at_589_nm_per_μm": 0, "efficiency_of_an_ideal_solar_cell_0.5_μm_thick_by_direct_absorption_percent": 2.6}, "ground_state": {"method": "r²SCAN+rVV10", "program": "dft", "energy_above_hull_meV_per_atom": 19, "magnetic_order": "none"}, "notes_on_the_results": {"notes": ["Every transition is moved up by 0.52 eV, which makes the least direct gap 3.17 eV, as in HSE06. That is also its band gap.", "The transition across r²SCAN+rVV10's least direct gap, at the zone-boundary point k = (0.5, 0.5, 0), is weak: its Kane energy 2|p|²/m is 0.72 eV, as a mean over polarisations (1.1 across c and 0.00 along c). The first transition at that point whose mean Kane energy is 1 eV or more lies 0.61 eV higher.", "Some polarisation reaches 1 per μm at 3.20 eV, and at 3.40 eV all of them do, a spread of 0.20 eV. By axis, it is first reached at 3.20 eV across c and 3.40 eV along c.", "Up to 10 eV, the mean ε₂, smoothed by 0.1 eV, has peaks of 10 at 4.1 eV, 9.0 at 4.9 eV, 7.8 at 6.3 eV and 2.9 at 8.8 eV.", "Sunlight (AM1.5G) offers 1.1 mA/cm² above the band gap of 3.17 eV, of which a film 500 nm thick on a mirror, with no reflection at its front, absorbs 1.0. With only the radiative loss of a perfect absorber with that gap, a film's efficiency would be 2.6%.", "Spin–orbit coupling, which is left out, narrows the least direct gap by 0.12 eV, and may move the onsets by as much."]}, "run_times": {"this_property": ["HSE06 single point with band energies (8 atoms, 45 k-points, bands at 5 k-points): 29 s on 16 vCPUs (AMD EPYC).", "r²SCAN+rVV10 single point with independent-particle optics (8 atoms, 4×4×4 k-mesh, 85 bands, k·p interpolation between the k-points): 39 s on 4 vCPUs (Intel Xeon).", "r²SCAN+rVV10 single point with independent-particle optics (8 atoms, 4×4×4 k-mesh, 1 k-point for the optics, 24 empty bands): 12 s on 4 vCPUs (AMD EPYC).", "Together these used 11 vCPU-minutes."]}}